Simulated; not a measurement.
{"formula": "Li6PaO6", "space_group": "R-3m", "property": "electric field gradients and quadrupole couplings", "method": {"name": "r²SCAN", "program": "dft", "known_error": "In our tests on 74 crystals, none a known magnet or with a U, 83 quadrupole couplings lay typically 10% from the measured ones, but small ones can be far off, and in four salts with nearly degenerate d orbitals Fe's Mössbauer splittings were mostly 1.6 to 3 times too large."}, "notes": ["The gradients are for atoms at rest. Vzz is the tensor's principal value of largest size. A coupling is the size of eQVzz/h, for the isotope's tabulated quadrupole moment Q (Stone, IAEA, INDC(NDS)-0833, 2021).", "Spin–orbit coupling is left out, which can move the gradients at and beside Pa. In our tests it moved some heavy elements' by next to nothing, and Bi's in Bi₂Se₃ by over half.", "The gradients are those of the magnetic state, whose order, uneven filling of the orbitals or slight distortion can give a site a gradient or an asymmetry that the structure's symmetry forbids. Where it makes a site's atoms differ, the largest is given. An NQR line leaves out the hyperfine field of that order, which would split it.", "The remaining notes are on the crystal's structure and ground state.", "Few compounds of Pa have been made, so a missing competing phase is likelier than usual.", "Without a U, r²SCAN can turn an insulating oxide or halide with moments into a metal.", "r²SCAN can give a metal moments that are too large, or that the real one lacks, and can choose the wrong order."], "caution": "Some of these results are doubtful; see the notes after them.", "values": {"sites": {"Li": {"Vzz_1e21_V_per_m2": 0.15, "asymmetry": 0.07, "Vzz_axis": "at 68° to its shortest bond (to O)", "isotope": "7Li", "quadrupole_coupling_size_MHz": 0.145, "highest_NQR_line_MHz": 0.072}, "Pa": {"Vzz_1e21_V_per_m2": null}, "O": {"Vzz_1e21_V_per_m2": 2.71, "asymmetry": 0.08, "isotope": "17O", "quadrupole_coupling_size_MHz": 1.68, "highest_NQR_line_MHz": 0.503}}}, "structure": {"cell": {"a": 8.459, "c": 7.367}, "sites": [["Li", "18f", 0.3561, 0, 0], ["Pa", "3a", 0, 0, 0], ["O", "18h", 0.1279, 0.8721, 0.1436]], "relaxed_in": "r²SCAN", "starting_structure": "a guess, made by putting other elements into another crystal's structure, and relaxing or resizing it with learned potentials"}, "ground_state": {"method": "r²SCAN", "program": "dft", "energy_above_hull_meV_per_atom": 17, "magnetic_order": "ferromagnetic"}, "notes_on_the_results": {"notes": ["In 10²¹ V/m², Vzz comes out as +3.59 (asymmetry 0.00) at Pa. That isn't given as a value, since the f shell may be partly filled, and this calculation can't be relied on for which of its orbitals are filled.", "Among the atoms of Li, Vzz lies along 3 different directions.", "At O, a coarser mesh of k-points may change the gradient by up to a quarter, or by 0.04 × 10²¹ V/m² where it is small.", "The remaining notes are on the crystal's structure and ground state.", "The ground state's Fermi level lies about 0.4 eV below a gap of about 3.5 eV, with 1 hole between them for every 13 atoms.", "Spin–orbit coupling takes the ground state's density of states at the Fermi level from 0.20 to 0.29 per eV per atom."]}, "run_times": {"this_property": ["r²SCAN single point with electric field gradients, 2 runs (13 atoms, spin-polarised): 30 s (9×9×9 k-mesh) and 40 s (1,280 k-points) on 16 vCPUs (Intel Xeon)."]}}